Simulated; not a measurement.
{"reaction": "ZrCl4(NHMe2) → ZrCl4 + HNMe2", "what": "Loss of NHMe2 from tetrachloro(dimethylamine)zirconium as a neutral molecule, in the gas", "ligands": {"NHMe2": "dimethylamine"}, "about": "Each species is calculated as one uncharged molecule in vacuum, in its lowest form found, whatever its form in a real solid, liquid or vapour. Molecules are chosen to fill series, and some have never been made.", "series": ["Loss of NHMe2 from MCl4(NHMe2) as a neutral molecule, in the gas", "Loss of L from ZrCl4L as a neutral molecule, in the gas", "Loss of NHMe2 from Zr(NHMe2)Z4 as a neutral molecule, in the gas"], "method": {"program": "The DFT code, in Gaussian basis sets, with all electrons and scalar relativity (X2C).", "structures": "Shapes, conformers and spins were searched with the learned potential OrbMol-v2. The lowest few of each spin were then relaxed in PBE0-D3(BJ), which also gave the harmonic vibrations. That used x2c-TZVPPall on C and H, and the energies' basis on other atoms.", "energies": "Single points on those structures, each with a search for lower electronic states, in x2c-TZVPPall (quadruple zeta from K on) with added diffuse functions, and with no counterpoise correction. Open shells are unrestricted, and so is a singlet where that lowers it. Each species has the spin that is lowest in ωB97M-V, which is the main method. ωB97M(2) is a double hybrid.", "CCSD(T)": "On restricted Hartree–Fock orbitals, in x2c-TZVPPall, plus MP2's change on going to x2c-QZVPPall with added diffuse functions. Hf to Hg instead have cc-pwCVTZ-PP and cc-pwCVQZ-PP, with core potentials. The valence is correlated, with any shells just under it, and the rest is frozen. It isn't extrapolated to a complete basis.", "thermal_terms": "An ideal gas at 1 bar, of rigid rotors with PBE0-D3(BJ)'s unscaled harmonic vibrations. The entropy of modes under about 100 cm⁻¹ is damped by Grimme's formula. Only one conformer counts, so entropies and free energies of floppy molecules are rough. All the methods share these terms, and the spin–orbit shift.", "charges_and_bond_orders": "Intrinsic charges and spin populations come from the DFT code's own form of intrinsic atomic orbitals, and bond orders are Wiberg–Mayer indices in similar orbitals.", "spin_orbit_coupling": "Its shift is that of self-consistent two-component PBE0, in a triple-zeta basis with spin–orbit core potentials on heavy atoms. A light degenerate radical has its first-order lowering instead, and a free F, Cl or Br atom has its hydride's shift plus that lowering (an atom's from the DFT code's built-in PBE atom)."}, "check_against_measurements": "This reaction counts as unchecked, as the check had too few cases like it. On 25 measured binding enthalpies of neutral ligands (mostly CO on transition metals, and amines and ethers on group 13), ωB97M-V is off by a mean of 13 kJ/mol (12%), and misses the marks that were set beforehand.", "check_of_the_search": "Of 139 random reactions that were searched again, with 2.5 times the effort and other random starts, 0 of 263 species and 2 of 32 saddles came out over 4 kJ/mol lower. The largest fall in a barrier was 41 kJ/mol (13%). The reaction enthalpies moved by a mean of 0.1 kJ/mol (0.04%). That leaves out 1 whose repeat hadn't ended.", "products_less_reactants": {"enthalpy_at_298_K_kJ_per_mol": {"ωB97M-V": 107.5, "PBE0-D3(BJ)": 102.1, "r²SCAN-D4": 99.5, "ωB97M(2)": 109.3, "CCSD(T)": 110.8}, "agreement": "The 5 values agree on its sign. They span 11 kJ/mol, or 11% of ωB97M-V's.", "its_parts_kJ_per_mol": {"ωB97M-V electronic energy": 116.5, "spin–orbit shift": 0.0, "PBE0-D3(BJ) zero-point energy": -9.3, "heating to 298 K": 0.3}, "PBE0-D3(BJ)_entropy_at_298_K_J_per_mol_K": 160, "ωB97M-V_Gibbs_energy_at_1_bar_kJ_per_mol": {"298 K": 60, "500 K": 27, "700 K": -6}, "D3(BJ)_dispersion's_part_of_PBE0's_value_kJ_per_mol": 22.0}, "the_broken_bond_in_PBE0-D3(BJ)": {"ligand": "NHMe2", "distances_Å": {"Zr–N": 2.447}, "bond_order": 0.31, "relaxed_force_constant_N_per_m": 79, "ligand's_intrinsic_charge_e": 0.18, "ligand's_Bader_charge_e": 0.08, "electronic_energy_to_part_the_unrelaxed_fragments_kJ_per_mol": 147, "their_relaxation_afterwards_kJ_per_mol": {"the rest": -32, "the ligand": -4}}, "ceilings_on_the_rate": {"method": "A rough ceiling, as no path was searched: the equilibrium constant, times the rate at which the two products would rejoin if every collision of hard spheres 5 Å across did so, and at most kT/h. A barrier to rejoining, a change of spin or the need to line up makes the real rate lower, perhaps by powers of ten. It's the forward rate alone, in the high-pressure limit, so a small molecule at a reactor's pressure can be far slower, and a surface far faster. The rates aren't checked against measurements, and an error of 10 kJ/mol changes one 8-fold at 300 °C. The methods share their entropies, whose error can be tenfold too, and isn't in the spread.", "200 °C": {"log10_of_the_rate_per_s": {"ωB97M-V": 6.4, "PBE0-D3(BJ)": 7.0, "r²SCAN-D4": 7.3, "ωB97M(2)": 6.2, "CCSD(T)": 6.0}, "spread_across_methods_in_powers_of_ten": 1.3, "in_ωB97M-V": {"set_by": "the products' parting", "ΔH_kJ_per_mol": 105, "log10_of_the_prefactor_of_exp(−ΔH/RT)_per_s": 18.0}}, "300 °C": {"log10_of_the_rate_per_s": {"ωB97M-V": 8.4, "PBE0-D3(BJ)": 8.9, "r²SCAN-D4": 9.1, "ωB97M(2)": 8.3, "CCSD(T)": 8.1}, "spread_across_methods_in_powers_of_ten": 1.0, "in_ωB97M-V": {"set_by": "the products' parting", "ΔH_kJ_per_mol": 104, "log10_of_the_prefactor_of_exp(−ΔH/RT)_per_s": 17.9}}, "400 °C": {"log10_of_the_rate_per_s": {"ωB97M-V": 9.8, "PBE0-D3(BJ)": 10.2, "r²SCAN-D4": 10.5, "ωB97M(2)": 9.7, "CCSD(T)": 9.6}, "spread_across_methods_in_powers_of_ten": 0.9, "in_ωB97M-V": {"set_by": "the products' parting", "ΔH_kJ_per_mol": 102, "log10_of_the_prefactor_of_exp(−ΔH/RT)_per_s": 17.8}}}, "species": [{"species": "ZrCl4(NHMe2)", "name": "tetrachloro(dimethylamine)zirconium", "formula": "C2H7Cl4NZr", "spin": "singlet", "starts_relaxed": {"by the learned potential": 40, "by DFT, until clearly higher": 1}, "in_PBE0-D3(BJ)": {"bonds_to_the_centre": [{"ligand": "Cl", "count": 3, "distances_Å": {"Zr–Cl": 2.348}, "bond_order": 1.01, "relaxed_force_constant_N_per_m": 219, "ligand's_intrinsic_charge_e": -0.34}, {"ligand": "Cl", "count": 1, "distances_Å": {"Zr–Cl": 2.36}, "bond_order": 0.94, "relaxed_force_constant_N_per_m": 203, "ligand's_intrinsic_charge_e": -0.38}, {"ligand": "NHMe2", "count": 1, "distances_Å": {"Zr–N": 2.447}, "bond_order": 0.31, "relaxed_force_constant_N_per_m": 79, "ligand's_intrinsic_charge_e": 0.18}], "angles_degrees": {"Cl–Zr–Cl": [97, 98, 113, 120, 121], "Cl–Zr–N": [82, 83, 178]}, "centre's_charge_e": {"intrinsic": 1.28, "Bader": 2.42}, "dipole_moment_D": 5.75, "highest_filled_level_eV": -8.75, "orbital_gap_eV": 6.49, "zero_point_energy_kJ_per_mol": 265.3, "entropy_at_298_K_J_per_mol_K": 475, "strongest_harmonic_infrared_bands_[cm⁻¹,km/mol]": [[385, 144], [399, 237], [931, 74], [1009, 42], [3045, 83]], "atoms_Å": "Zr 0.000 0.000 0.000; Cl 1.793 1.295 -0.785; Cl -1.245 0.009 -2.004; Cl -0.639 1.365 1.807; Cl 1.217 -1.907 0.650; C -2.051 -2.634 0.081; N -1.900 -1.341 0.762; C -3.185 -0.630 0.787; H -2.859 -3.219 0.528; H -2.286 -2.452 -0.967; H -1.121 -3.196 0.141; H -1.630 -1.527 1.724; H -3.970 -1.257 1.220; H -3.463 -0.374 -0.235; H -3.092 0.285 1.366"}}, {"species": "ZrCl4", "name": "zirconium tetrachloride", "formula": "Cl4Zr", "spin": "singlet", "starts_relaxed": {"by the learned potential": 16, "by DFT, until clearly higher": 3}, "in_PBE0-D3(BJ)": {"bonds_to_the_centre": [{"ligand": "Cl", "count": 4, "distances_Å": {"Zr–Cl": 2.316}, "bond_order": 1.06, "relaxed_force_constant_N_per_m": 249, "ligand's_intrinsic_charge_e": -0.32}], "angles_degrees": {"Cl–Zr–Cl": [109, 110]}, "centre's_charge_e": {"intrinsic": 1.26, "Bader": 2.37}, "dipole_moment_D": 0.0, "highest_filled_level_eV": -9.71, "orbital_gap_eV": 7.02, "zero_point_energy_kJ_per_mol": 13.0, "entropy_at_298_K_J_per_mol_K": 363, "strongest_harmonic_infrared_bands_[cm⁻¹,km/mol]": [[105, 8], [427, 352]], "atoms_Å": "Zr 0.000 0.000 0.000; Cl 0.553 -2.246 0.125; Cl 0.096 0.698 -2.206; Cl 1.498 1.234 1.263; Cl -2.144 0.314 0.816"}}, {"species": "HNMe2", "name": "dimethylamine", "formula": "C2H7N", "smiles": "CNC", "spin": "singlet"}], "run_times": ["search over shapes, conformers and spins, with the learned potential OrbMol-v2, 3 runs (5 to 15 atoms): 15 to 133 s each on 4 vCPUs (AMD EPYC).", "PBE0-D3(BJ) relaxations and vibrations, in the DFT code (15 atoms): 264 s on 8 vCPUs (AMD EPYC).", "single points in four functionals, with PBE0's charges and bond orders, in the DFT code (15 atoms): 218 s on 8 vCPUs (AMD EPYC).", "PBE0-D3(BJ) relaxations and vibrations, in the DFT code, 2 runs (5 to 10 atoms): 17 to 208 s each on 4 vCPUs (AMD EPYC).", "single points in four functionals, with PBE0's charges and bond orders, in the DFT code, 2 runs (5 to 10 atoms): 28 to 40 s each on 4 vCPUs (AMD EPYC).", "PBE0 single points without and with spin–orbit coupling, in the DFT code (15 atoms): 21 s on 8 vCPUs (AMD EPYC).", "CCSD(T) in a triple-zeta basis, and MP2 in a quadruple-zeta one, in the DFT code (15 atoms): 572 s on 16 vCPUs (AMD EPYC).", "PBE0 single points without and with spin–orbit coupling, in the DFT code, 2 runs (5 to 10 atoms): 4 to 7 s each on 4 vCPUs (AMD EPYC).", "CCSD(T) in a triple-zeta basis, and MP2 in a quadruple-zeta one, in the DFT code, 2 runs (5 to 10 atoms): 11 to 30 s each on 8 vCPUs (AMD EPYC).", "PBE0-D3(BJ) single points of the two unrelaxed fragments, in the DFT code (5 atoms): 17 s on 4 vCPUs (AMD EPYC)."]}